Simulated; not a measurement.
{"formula": "Ni5Pt", "space_group": "Cmmm", "property": "orbital make-up of the electronic states", "method": {"name": "r²SCAN, with Löwdin's projections of the states", "program": "our DFT code", "known_error": "In our tests on 61 crystals, our DFT code and VASP agreed within 0.05 eV on a centre and 1 point on a share nine times in ten, but another choice of orbitals often changes a share by 10 to 60% of itself, and typically moves a centre by 0.1 eV, or by 0.3 for an early metal's d and 0.7 for a metal's p."}, "notes": ["Our DFT code projects the states on free atoms' orbitals, made orthogonal by Löwdin's method, and our own script averages over energy, so counts and shares are approximate.", "A shell's centre is the mean energy of the middle 80% of its filled states, over all its element's atoms, and its marks are the means around their 10% and 90% points. Its count includes its share of the bonds, so a formally empty shell has one too.", "Energies are from the Fermi level, and states are counted down to −12 eV. A shell may have gaps between its marks, so its centre is a mean and needn't be a level. Weight in a distant band can pull a mark far out, and the centre too.", "Densities of states are of both spins, and are converged to about 5%, except beside narrow peaks and in dips. Those at the Fermi level are averaged over about 0.1 eV, so beside a steep edge they take in its tail.", "The rest of the states lies in shells that aren't named, such as most elements' outer s, or in no orbital, as between the atoms. Most metals' empty p shells aren't projected on, so their neighbours' counts and shares take in part of that weight.", "These states are calculated without spin–orbit coupling, which would split Pt 5d.", "The remaining notes are on the crystal's structure and ground state.", "r²SCAN can give a metal moments that are too large, or that the real one lacks, and can choose the wrong order."], "values": {"filled_shells": {"Ni 3d": {"electrons_per_atom": 8.8, "centre_eV": -2.29, "lower_mark_eV": -4.4, "upper_mark_eV": -0.7}, "Pt 5d": {"electrons_per_atom": 9.1, "centre_eV": -4.07, "lower_mark_eV": -5.9, "upper_mark_eV": -1.1}}, "states_at_the_fermi_level_per_eV_per_atom": 1.22, "mean_states_per_eV_per_atom_in_ranges_from_the_fermi_level": {"−1.5 to 0 eV": 1.7, "−0.3 to 0 eV": 1.06, "0 to 0.3 eV": 1.42, "0 to 1.5 eV": 0.67}, "shares_at_the_fermi_level_percent": {"Ni 3d": 86, "Pt 5d": 7, "the rest": 7}, "states_at_the_fermi_level_per_eV_per_atom_of_its_element": {"Ni 3d": 1.26, "Pt 5d": 0.49}}, "structure": {"cell": {"a": 3.586, "b": 10.672, "c": 3.585}, "sites": [["Ni", "2a", 0, 0, 0], ["Ni", "4i", 0, 0.3287, 0], ["Ni", "4j", 0, 0.1712, 0.5], ["Pt", "2c", 0.5, 0, 0.5]], "relaxed_in": "r²SCAN", "starting_structure": "a calculated one from the Alexandria database"}, "ground_state": {"method": "r²SCAN", "program": "our DFT code", "energy_above_hull_meV_per_atom": 8, "magnetic_order": "ferromagnetic"}, "notes_on_the_results": {"notes": ["Within 1.5 eV of the Fermi level the density of states, per eV and atom and averaged over about 0.1 eV, is highest (2.80) at −1.30 eV. Within 1.5 eV of the Fermi level it is lowest (0.26) at the upper end of that range."]}, "run_times": {"this_property": ["Our DFT code, r²SCAN single point with density of states (6 atoms, 1,210 k-points, 6,498-point k-mesh for the density of states, spin-polarised): 51 s on 16 vCPUs (AMD EPYC)."]}}